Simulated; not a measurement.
{"formula": "SrBi2O4", "space_group": "C2/m", "property": "band gap", "method": {"name": "HSE06, without phonons or spin–orbit coupling, but for the values that name the coupling", "program": "dft", "known_error": "In our tests on 150 semiconductors to which it gave 1 to 4 eV, HSE06 missed the measured gap by 0.3 eV on average, and was up to about 1 eV too narrow in ionic ones."}, "notes": ["HSE06's band edges were sought on its k-mesh, at points where the ground state's bands lie at or near their edges, and where its own levels pointed to a narrower gap. So a place that symmetry doesn't fix is usually taken from those bands, and is only rough.", "The change that spin–orbit coupling makes to the gap is from HSE06 made self-consistent with it.", "In our tests on 16 gaps under 4 eV, HSE06 with the coupling was 0.2 eV narrower than measured on average, and it can be 1 eV narrower in an ionic crystal.", "Coordinates of k are in the reciprocal axes of the conventional cell."], "values": {"band_gap_eV": 3.73, "gap_type": "indirect", "valence_top_at": "zone-boundary point k = (1, 0, −0.5)", "conduction_bottom_at": "near k = (0.02, 0.32, 0.49)", "least_direct_gap_eV": 3.84, "least_direct_gap_at": "near k = (0.05, 0.33, 0.5)", "band_gap_with_spin_orbit_eV": 3.58, "least_direct_gap_with_spin_orbit_eV": 3.68}, "structure": {"cell": {"a": 19.22, "b": 4.328, "c": 5.991, "beta": 93.55}, "sites": [["Sr", "4i", 0.2349, 0, 0.2605], ["Bi", "4i", 0.101, 0, 0.812], ["Bi", "4i", 0.4248, 0, 0.7258], ["O", "4i", 0.0914, 0, 0.1713], ["O", "4i", 0.2056, 0, 0.8501], ["O", "4i", 0.3268, 0, 0.5764], ["O", "4i", 0.4057, 0, 0.074]], "relaxed_in": "r²SCAN+rVV10", "starting_structure": "a calculated one from the Materials Project"}, "ground_state": {"method": "r²SCAN+rVV10", "program": "dft", "energy_above_hull_meV_per_atom": 0, "band_gap_eV": 3.07, "band_gap_with_spin_orbit_eV": 2.9, "magnetic_order": "none"}, "run_times": {"this_property": ["HSE06 single point with band energies, 2 runs (14 atoms, 25 k-points): 53 s (bands at 4 k-points) and 65 s (bands at 5 k-points) on 16 vCPUs.", "HSE06+SOC single point with band energies (14 atoms, 25 k-points, bands at 4 k-points): 6.1 min on 16 vCPUs (Intel Xeon).", "Together these used 2.1 vCPU-hours."]}}